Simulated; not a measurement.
{"formula": "Ca3Zn4Ga2", "space_group": "C2/m", "property": "plasma frequency and Fermi velocity", "method": {"name": "r²SCAN", "program": "The DFT code and BoltzTraP2 26.3.1", "known_error": "In our tests on 28 metals, its plasma frequencies missed the measured ones by 13% in the median and were mostly too high, most of all in the magnets Fe and FeSn, at 1.7 and 2.6 times the measured."}, "notes": ["BoltzTraP2 interpolated the bands from 2341 irreducible k-points. The sums over the Fermi surface are at 300 K, without spin–orbit coupling. The plasma frequency is Drude's, unscreened. All electrons are taken to have one mean free path λ, which isn't calculated. Correlations that make electrons heavier are left out."], "values": {"plasma_frequency_eV": 4.37, "rms_fermi_velocity_1e5_m_per_s": 6.22, "resistivity_times_mean_free_path_1e-16_ohm_m2": 17.6, "lowest_plasma_frequency_eV": 3.55, "highest_plasma_frequency_eV": 5.02, "resistivity_times_mean_free_path_along_best_axis_1e-16_ohm_m2": 14.5, "resistivity_times_mean_free_path_along_worst_axis_1e-16_ohm_m2": 26.6}, "structure": {"cell": {"a": 10.663, "b": 4.463, "c": 8.581, "beta": 111.15}, "sites": [["Ca", "2a", 0, 0, 0], ["Ca", "4i", 0.3391, 0, 0.3303], ["Zn", "4i", 0.0672, 0, 0.398], ["Zn", "4i", 0.2816, 0, 0.9464], ["Ga", "4i", 0.382, 0, 0.7162]], "relaxed_in": "r²SCAN", "starting_structure": "a calculated one from the Alexandria database"}, "ground_state": {"method": "r²SCAN", "program": "dft", "energy_above_hull_meV_per_atom": 21, "magnetic_order": "none"}, "notes_on_the_results": {"notes": ["The plasma frequency is 5.02 eV at 16° from [101], 4.43 along b and 3.55 at 2° from [10−1], with a root mean square of 4.37. On their own k-mesh, these sums have 0.40 states per eV and atom at the Fermi level.", "The resistivity times λ is 14.5 × 10⁻¹⁶ Ω m² at 15° from [101], 15.6 along b and 26.6 at 2° from [10−1], with a harmonic mean of 17.6."]}, "run_times": {"this_property": ["r²SCAN single point with band energies, 7 runs (9 atoms, 240 k-points): from 12 s (bands at 134 k-points) to 39 s (bands at 2,341 k-points) on 16 vCPUs (AMD EPYC), summing to 2.5 min.", "BoltzTraP2, band interpolation and Boltzmann transport, 4 runs (9 atoms, 6 bands): from 5 s (134 irreducible k-points) to 34 s (2,341 irreducible k-points) on 4 vCPUs (AMD EPYC), summing to 61 s.", "Together these used 45 vCPU-minutes."]}}